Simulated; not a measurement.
{"formula": "Y2Zn3Si", "space_group": "Pmc2_1", "property": "orbital make-up of the electronic states", "method": {"name": "r²SCAN, with Löwdin's projections of the states", "program": "our DFT code", "known_error": "In our tests on 61 crystals, our DFT code and VASP agreed within 0.05 eV on a centre and 1 point on a share nine times in ten, but another choice of orbitals often changes a share by 10 to 60% of itself, and typically moves a centre by 0.1 eV, or by 0.3 for an early metal's d and 0.7 for a metal's p."}, "notes": ["Our DFT code projects the states on free atoms' orbitals, made orthogonal by Löwdin's method, and our own script averages over energy, so counts and shares are approximate.", "A shell's centre is the mean energy of the middle 80% of its filled states, over all its element's atoms, and its marks are the means around their 10% and 90% points. Its count includes its share of the bonds, so a formally empty shell has one too.", "In our tests against measurement (in arXiv:1505.05245 and arXiv:2007.11150), r²SCAN put the d states of Zn and Cd 1.6 to 3.2 eV too high.", "Energies are from the Fermi level, and states are counted down to −17 eV. A shell may have gaps between its marks, so its centre is a mean and needn't be a level. Weight in a distant band can pull a mark far out, and the centre too.", "Densities of states are of both spins, and are converged to about 5%, except beside narrow peaks and in dips. Those at the Fermi level are averaged over about 0.1 eV, so beside a steep edge they take in its tail.", "The rest of the states lies in shells that aren't named, such as most elements' outer s, or in no orbital, as between the atoms. Most metals' empty p shells aren't projected on, so their neighbours' counts and shares take in part of that weight.", "The d shell of Y is wide enough to take in part of the neighbours' states, so its weight in the filled states and at the Fermi level can be too high."], "values": {"filled_shells": {"Y 4d": {"electrons_per_atom": 2.5, "centre_eV": -2.19, "lower_mark_eV": -6.4, "upper_mark_eV": -0.4}, "Zn 3d": {"electrons_per_atom": 9.9, "centre_eV": -7.45, "lower_mark_eV": -7.8, "upper_mark_eV": -7.0}, "Si 3p": {"electrons_per_atom": 3.6, "centre_eV": -2.77, "lower_mark_eV": -5.9, "upper_mark_eV": -1.2}}, "states_at_the_fermi_level_per_eV_per_atom": 0.27, "mean_states_per_eV_per_atom_in_ranges_from_the_fermi_level": {"−1.5 to 0 eV": 0.48, "−0.3 to 0 eV": 0.28, "0 to 0.3 eV": 0.37, "0 to 1.5 eV": 0.4}, "shares_at_the_fermi_level_percent": {"Y 4d": 67, "Si 3p": 7, "Zn 3d": 2, "the rest": 25}, "states_at_the_fermi_level_per_eV_per_atom_of_its_element": {"Y 4d": 0.54, "Zn 3d": 0.01, "Si 3p": 0.11}}, "structure": {"cell": {"a": 4.305, "b": 7.457, "c": 7.287}, "sites": [["Y", "2a", 0, 0.0093, 0], ["Y", "2b", 0.5, 0.4905, 0.0009], ["Zn", "2a", 0, 0.335, 0.2949], ["Zn", "2a", 0, 0.3331, 0.7146], ["Zn", "2b", 0.5, 0.1671, 0.7537], ["Si", "2b", 0.5, 0.1656, 0.2397]], "relaxed_in": "r²SCAN", "starting_structure": "a calculated one, made by putting other elements into a structure from the Materials Project or the Crystallography Open Database and relaxing it with the learned potential PET-OMat"}, "ground_state": {"method": "r²SCAN", "program": "our DFT code", "energy_above_hull_meV_per_atom": 14, "magnetic_order": "none"}, "notes_on_the_results": {"notes": ["Within 1.5 eV of the Fermi level the density of states, per eV and atom and averaged over about 0.1 eV, is highest (0.66) at −0.50 eV. It stays above half of that from −2.73 to −0.23 eV, which reaches beyond those 1.5 eV. Within 1.5 eV of the Fermi level it is lowest (0.25) at −0.05 eV."]}, "run_times": {"this_property": ["Our DFT code, r²SCAN single point with density of states (12 atoms, 200 k-points, 1,215-point k-mesh for the density of states): 42 s on 16 vCPUs (AMD EPYC)."]}}